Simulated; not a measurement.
{"formula": "Hf6PdSn2", "space_group": "P-62m", "property": "plasma frequency and Fermi velocity", "method": {"name": "r²SCAN", "program": "The DFT code and BoltzTraP2 26.3.1", "known_error": "In our tests on 28 metals, its plasma frequencies missed the measured ones by 13% in the median and were mostly too high, most of all in the magnets Fe and FeSn, at 1.7 and 2.6 times the measured."}, "notes": ["BoltzTraP2 interpolated the bands from 120 irreducible k-points. The sums over the Fermi surface are at 300 K, without spin–orbit coupling. The plasma frequency is Drude's, unscreened. All electrons are taken to have one mean free path λ, which isn't calculated. Correlations that make electrons heavier are left out."], "structure": {"cell": {"a": 7.94, "c": 3.495}, "sites": [["Hf", "3f", 0.398, 0, 0], ["Hf", "3g", 0.7444, 0, 0.5], ["Pd", "1a", 0, 0, 0], ["Sn", "2d", "1/3", "2/3", 0.5]], "relaxed_in": "r²SCAN", "starting_structure": "a calculated one from the Alexandria database"}, "values": {"plasma_frequency_eV": 4.08, "rms_fermi_velocity_1e5_m_per_s": 4.71, "resistivity_times_mean_free_path_1e-16_ohm_m2": 14.1, "lowest_plasma_frequency_eV": 1.96, "highest_plasma_frequency_eV": 6.51, "resistivity_times_mean_free_path_along_best_axis_1e-16_ohm_m2": 5.72, "resistivity_times_mean_free_path_along_worst_axis_1e-16_ohm_m2": 53.4}, "ground_state": {"method": "r²SCAN", "program": "dft", "energy_above_hull_meV_per_atom": 0, "magnetic_order": "none"}, "notes_on_the_results": {"notes": ["The plasma frequency is 1.96 eV in the ab plane and 6.51 along c, with a root mean square of 4.08. On their own k-mesh, these sums have 0.61 states per eV and atom at the Fermi level.", "The resistivity times λ is 53.4 × 10⁻¹⁶ Ω m² in the ab plane and 5.72 along c, with a harmonic mean of 14.1."]}, "run_times": {"this_property": ["r²SCAN single point with band energies (9 atoms, 275 k-points, bands at 49 k-points): 33 s on 4 vCPUs (AMD EPYC).", "r²SCAN single point with band energies, 2 runs (9 atoms, 275 k-points): 17 s (bands at 120 k-points) and 49 s (bands at 320 k-points) on 16 vCPUs (AMD EPYC).", "BoltzTraP2, band interpolation and Boltzmann transport, 2 runs (9 atoms, 10 bands): 3 s (49 irreducible k-points) and 3 s (120 irreducible k-points) on 4 vCPUs (AMD EPYC).", "Together these used 20 vCPU-minutes."]}}